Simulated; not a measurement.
{"material": "amorphous Ga₀.₈Si₀.₂O₁.₁₆N₀.₂₉ on monolayer MoTe₂", "family": "amorphous insulators on monolayer channels", "design": {"channel": "MoTe2", "host": "Ga", "guest": "Si", "share": 0.2, "nitrogen": 0.2}, "what": "one periodic stack of amorphous Ga₀.₈Si₀.₂O₁.₁₆N₀.₂₉ and monolayer MoTe₂, with two interfaces", "formula": "Ga56Mo12H8N22O83Si14Te24", "method": "A stack is periodic, with one perfect trigonal prismatic sheet of 12 formula units between the two faces of a film of the insulator. The film was melted and quenched alone by the learned potential PET-MAD, with every mass set to 25 u, and four hydrogens on each face, which extra anions balance (two H₂O in an oxide). Restraints kept it within 21 Å, the anions apart, and each hydrogen on an anion near its face. That potential, with D3's dispersion, laid the sheet on the film and set the stack's height. Then r²SCAN+rVV10 relaxed its atoms for up to about eight steps at Γ, and r²SCAN at one other k-point lined up the sheet and the film's middle by the potentials at their atoms. The insulator's edges are medians over 6 cells of the glass alone, which PET-MAD quenched and r²SCAN relaxed. They are from PBE0 with 1/ε∞ of exact exchange, in one snapshot of PET-MAD's zero-point and 300 K vibrations. The sheet is cut from the 2H crystal, as r²SCAN+rVV10 relaxes that. Its edges are the free sheet's in HSE06, each moved as spin–orbit coupling moves r²SCAN's. The code is our DFT code, but for the crystal, the spin–orbit shifts and the glass's ε∞, which are VASP's.", "check_against_measurements": {"summary": "This method failed its check, against 20 barriers for holes by photoemission on MoS₂ and WS₂ of one or more layers. A change of insulator was 1.31 eV off (root mean square), where 0.5 was allowed and predicting no change gives 1.28. The values were 1.0 eV off, and the worst, one each of TiO₂ and ZnO, 2.5 eV. Three changes of channel on silica were 0.95 eV off, against 0.57. Six conduction edges by internal photoemission were from 0.4 eV too low to 1.4 eV too high. These figures are from before hydrogen was tethered to the anions in the melt. The channel's gap, which the barrier for electrons subtracts, is unchecked, as are the density, the permittivity and the bonds.", "properties": {}}, "caveats": ["The barriers rest on the dipoles of the film's faces, which the potential and the assumed amount of hydrogen set, and the standard errors leave that out. The potential feels no long-range field, and nothing keeps a film unpolarised. So a stack's barriers are for the film's middle, between faces whose own can differ by 2 eV. An insulator that is grown on a sheet may meet it quite differently, and its screening of the sheet's gap isn't included.", "A stack has a gap if r²SCAN gives it over 0.3 eV at its one k-point. The others are averaged in, and the mean is unsound if they are the majority.", "By our own rule, a cell is partly crystallised if its cations' strongest Bragg peak is over half a perfect crystal's. Glassy ones have 0.15 to 0.4 of it, and some lie between.", "The hybrid's gaps of these glasses can miss those of real films by about 2 eV either way. Silica's is 9.9 eV against a measured 8.9 (Afanas'ev and Stesmans, 2000).", "The quick quench leaves defects in some films, such as molecules of water, or silicon with under four anions."], "this_stack": {"electron_barrier_ev": -0.247, "hole_barrier_ev": 3.223, "r2scan_gap_at_one_k_point_ev": 1.042}, "mean_of_all_stacks": {"electron_barrier_ev": -0.237, "hole_barrier_ev": 3.215, "percent_with_a_gap": 93.75}, "partly_crystallised": false, "strongest_bragg_peak_of_the_cations": 0.161, "closest_pair_across_without_hydrogen": {"atoms": "Te–Ga", "angstrom": 2.83}, "hydrogens_on_no_anion": 0, "oxygens_with_two_or_more_hydrogens": 0, "silicons_with_under_four_anions": 0, "quench_ps": 15.0, "structure_from_learned_potential": {"lattice_angstrom": [[12.271, 0.0, 0.0], [-6.135, 10.627, 0.0], [0.0, 0.0, 26.881]], "sites_fractional": [["Mo", 0.1543, 0.6774, 0.0661], ["Te", 0.8211, 0.3432, 0.9997], ["Te", 0.8208, 0.3444, 0.1343], ["Mo", 0.3214, 0.0085, 0.0661], ["Te", 0.9861, 0.6752, 0.999], ["Te", 0.9869, 0.677, 0.1318], ["Mo", 0.1532, 0.1777, 0.0673], ["Te", 0.8188, 0.8422, 0.9994], ["Te", 0.8212, 0.843, 0.1341], ["Mo", 0.3191, 0.5094, 0.067], ["Te", 0.9882, 0.1778, 0.0006], ["Te", 0.9872, 0.177, 0.1348], ["Mo", 0.4868, 0.8449, 0.0664], ["Te", 0.1537, 0.5095, 0.9999], ["Te", 0.1526, 0.5107, 0.1339], ["Mo", 0.4866, 0.3433, 0.0671], ["Te", 0.1535, 0.0098, 0.9998], ["Te", 0.1527, 0.0075, 0.1306], ["Mo", 0.6544, 0.6768, 0.0669], ["Te", 0.3204, 0.3436, 0.0006], ["Te", 0.3195, 0.3428, 0.1344], ["Mo", 0.8216, 0.01, 0.0671], ["Te", 0.4869, 0.6763, 0.0003], ["Te", 0.4859, 0.6781, 0.1325], ["Mo", 0.656, 0.1773, 0.067], ["Te", 0.3205, 0.8431, 0.9989], ["Te", 0.3197, 0.8432, 0.1338], ["Mo", 0.8196, 0.5094, 0.0665], ["Te", 0.4888, 0.1767, 0.0008], ["Te", 0.488, 0.176, 0.1328], ["Mo", 0.9842, 0.8415, 0.0655], ["Te", 0.6529, 0.5095, 0.0], ["Te", 0.6534, 0.5097, 0.1337], ["Mo", 0.9868, 0.3441, 0.0669], ["Te", 0.6554, 0.0102, 0.9999], ["Te", 0.6548, 0.0103, 0.1335], ["O", 0.5602, 0.1557, 0.7168], ["Si", 0.5598, 0.6265, 0.711], ["Si", 0.1871, 0.6939, 0.3996], ["Ga", 0.2777, 0.2451, 0.5706], ["O", 0.6773, 0.5134, 0.5029], ["Ga", 0.5449, 0.8241, 0.4486], ["O", 0.3189, 0.1087, 0.2362], ["O", 0.8523, 0.1507, 0.2861], ["O", 0.4033, 0.0321, 0.7895], ["N", 0.6551, 0.4445, 0.3076], ["O", 0.1895, 0.0106, 0.3579], ["O", 0.9799, 0.4526, 0.8404], ["Si", 0.0441, 0.6046, 0.5379], ["Ga", 0.0457, 0.1898, 0.5962], ["O", 0.1952, 0.6155, 0.6858], ["Ga", 0.3646, 0.0834, 0.3715], ["O", 0.3105, 0.364, 0.619], ["Ga", 0.1756, 0.8672, 0.3234], ["O", 0.4238, 0.7345, 0.4952], ["Ga", 0.176, 0.4368, 0.5641], ["Si", 0.1283, 0.3456, 0.3415], ["N", 0.7858, 0.2819, 0.5921], ["O", 0.1176, 0.5592, 0.4262], ["O", 0.8152, 0.6487, 0.2258], ["O", 0.9258, 0.0238, 0.4951], ["Ga", 0.0436, 0.6165, 0.6994], ["Ga", 0.3413, 0.7006, 0.7265], ["N", 0.8929, 0.873, 0.795], ["O", 0.9979, 0.3364, 0.3685], ["Ga", 0.8495, 0.7933, 0.3611], ["O", 0.8552, 0.7401, 0.4998], ["Ga", 0.6425, 0.4761, 0.6365], ["N", 0.7306, 0.0524, 0.529], ["O", 0.7507, 0.6487, 0.4068], ["Ga", 0.9674, 0.4169, 0.4228], ["Ga", 0.8751, 0.317, 0.7179], ["Ga", 0.4416, 0.1847, 0.8171], ["N", 0.3299, 0.5845, 0.5719], ["O", 0.4921, 0.5129, 0.3574], ["Ga", 0.1255, 0.0031, 0.2391], ["Ga", 0.9685, 0.7077, 0.2536], ["Ga", 0.9377, 0.4116, 0.6056], ["Ga", 0.8226, 0.51, 0.346], ["O", 0.9284, 0.9609, 0.3328], ["O", 0.7092, 0.6957, 0.7071], ["N", 0.5563, 0.3258, 0.783], ["N", 0.472, 0.6956, 0.6834], ["O", 0.9564, 0.448, 0.6744], ["Si", 0.3636, 0.377, 0.6757], ["Ga", 0.4525, 0.5915, 0.6191], ["Ga", 0.1445, 0.4398, 0.6869], ["O", 0.0998, 0.3752, 0.2851], ["O", 0.9498, 0.2884, 0.4696], ["Si", 0.9275, 0.6888, 0.6191], ["N", 0.7737, 0.6257, 0.6103], ["Ga", 0.7091, 0.609, 0.278], ["Ga", 0.643, 0.276, 0.5665], ["O", 0.2819, 0.4258, 0.7101], ["N", 0.7815, 0.5706, 0.8152], ["O", 0.47, 0.5159, 0.4685], ["Ga", 0.2465, 0.1325, 0.7356], ["O", 0.5659, 0.3599, 0.5858], ["N", 0.8562, 0.4131, 0.2942], ["N", 0.6045, 0.1545, 0.2607], ["Ga", 0.5166, 0.8612, 0.6614], ["O", 0.4201, 0.2148, 0.3264], ["O", 0.094, 0.197, 0.3395], ["Ga", 0.0674, 0.0492, 0.3775], ["O", 0.0832, 0.3607, 0.626], ["O", 0.1125, 0.7107, 0.3525], ["O", 0.6928, 0.849, 0.4733], ["O", 0.5263, 0.7094, 0.402], ["O", 0.9696, 0.8889, 0.412], ["O", 0.5426, 0.3632, 0.4211], ["Ga", 0.6191, 0.498, 0.7914], ["Si", 0.4161, 0.9847, 0.5811], ["O", 0.0245, 0.5982, 0.7662], ["Ga", 0.6791, 0.0542, 0.2787], ["O", 0.1354, 0.9778, 0.5049], ["O", 0.2774, 0.3778, 0.8295], ["O", 0.0506, 0.4739, 0.5481], ["N", 0.2845, 0.6109, 0.7862], ["O", 0.4351, 0.8922, 0.7167], ["O", 0.0103, 0.767, 0.8705], ["Ga", 0.3925, 0.6032, 0.3551], ["O", 0.9024, 0.9176, 0.6734], ["Ga", 0.9702, 0.0894, 0.2852], ["O", 0.1028, 0.1535, 0.717], ["O", 0.5727, 0.1685, 0.3862], ["Ga", 0.891, 0.7388, 0.8254], ["O", 0.3547, 0.0769, 0.4398], ["O", 0.6209, 0.0344, 0.7784], ["O", 0.9756, 0.7029, 0.6761], ["Ga", 0.8723, 0.4886, 0.8055], ["Ga", 0.8051, 0.9364, 0.6266], ["Ga", 0.3345, 0.7428, 0.5518], ["Si", 0.6146, 0.0633, 0.3935], ["N", 0.5107, 0.508, 0.6654], ["O", 0.4022, 0.9291, 0.5247], ["O", 0.0195, 0.5912, 0.2392], ["O", 0.7814, 0.8656, 0.5641], ["O", 0.6736, 0.4011, 0.6896], ["O", 0.8558, 0.9943, 0.8949], ["O", 0.3236, 0.7178, 0.3778], ["N", 0.4563, 0.7219, 0.3013], ["O", 0.0376, 0.3523, 0.7428], ["N", 0.52, 0.5674, 0.77], ["O", 0.5533, 0.1037, 0.5901], ["Ga", 0.6858, 0.3232, 0.2751], ["Ga", 0.1463, 0.9641, 0.5738], ["Ga", 0.1175, 0.5412, 0.803], ["O", 0.4081, 0.8563, 0.6088], ["O", 0.5073, 0.9494, 0.43], ["O", 0.2784, 0.1674, 0.8031], ["N", 0.0517, 0.0945, 0.2281], ["O", 0.9716, 0.5893, 0.5929], ["Ga", 0.9354, 0.3206, 0.3013], ["O", 0.0683, 0.165, 0.8242], ["Ga", 0.4444, 0.6036, 0.5168], ["O", 0.6717, 0.2567, 0.4928], ["Ga", 0.9712, 0.8964, 0.4794], ["N", 0.3609, 0.9554, 0.3234], ["O", 0.3018, 0.0041, 0.5951], ["Ga", 0.3525, 0.5043, 0.7854], ["N", 0.8244, 0.45, 0.4116], ["O", 0.5662, 0.6362, 0.5644], ["Ga", 0.423, 0.8417, 0.3297], ["Si", 0.7762, 0.9489, 0.5162], ["O", 0.7759, 0.3437, 0.761], ["O", 0.1343, 0.1546, 0.437], ["Ga", 0.8211, 0.5889, 0.4616], ["Ga", 0.6604, 0.3113, 0.429], ["Si", 0.4985, 0.0266, 0.7506], ["O", 0.2247, 0.191, 0.8963], ["O", 0.2185, 0.8077, 0.4376], ["N", 0.139, 0.2789, 0.5383], ["O", 0.175, 0.9809, 0.7073], ["O", 0.703, 0.7425, 0.3151], ["N", 0.3694, 0.2494, 0.5158], ["Ga", 0.8151, 0.8465, 0.734], ["Si", 0.6024, 0.7682, 0.2811], ["O", 0.4334, 0.1846, 0.8844], ["N", 0.1143, 0.8577, 0.2597], ["Si", 0.2168, 0.2309, 0.84], ["Ga", 0.0757, 0.0167, 0.6693], ["Ga", 0.2541, 0.13, 0.4729], ["Ga", 0.9087, 0.0038, 0.8329], ["O", 0.8807, 0.6755, 0.3226], ["Ga", 0.7319, 0.6678, 0.55], ["O", 0.1812, 0.724, 0.5408], ["O", 0.3686, 0.2621, 0.6999], ["Ga", 0.51, 0.3927, 0.4921], ["O", 0.8627, 0.0974, 0.787], ["Ga", 0.5828, 0.5977, 0.4142], ["Si", 0.7415, 0.0463, 0.7488], ["N", 0.1342, 0.0998, 0.6063], ["Ga", 0.0259, 0.2016, 0.7613], ["O", 0.5883, 0.6517, 0.2415], ["Ga", 0.3571, 0.935, 0.4619], ["O", 0.887, 0.1081, 0.6154], ["Ga", 0.7321, 0.1114, 0.5941], ["Ga", 0.5117, 0.3764, 0.3507], ["O", 0.9556, 0.5868, 0.4925], ["Si", 0.6313, 0.3045, 0.7347], ["O", 0.7482, 0.1269, 0.4193], ["Ga", 0.4358, 0.0948, 0.2776], ["O", 0.008, 0.8211, 0.591], ["O", 0.2545, 0.448, 0.3665], ["O", 0.6656, 0.9064, 0.2557], ["O", 0.7062, 0.9108, 0.7283], ["O", 0.7956, 0.1519, 0.7053], ["Ga", 0.7753, 0.1826, 0.4854], ["O", 0.603, 0.9849, 0.3427], ["Ga", 0.0417, 0.2027, 0.4804], ["O", 0.6636, 0.9566, 0.6315], ["H", 0.5102, 0.6035, 0.2237], ["H", 0.3338, 0.1933, 0.2406], ["H", 0.0992, 0.6155, 0.2548], ["H", 0.9187, 0.4824, 0.2677], ["H", 0.5146, 0.2255, 0.9002], ["H", 0.8987, 0.0753, 0.911], ["H", 0.081, 0.8511, 0.8683], ["H", 0.3024, 0.1873, 0.9019]]}, "structure_after_r2scan": {"lattice_angstrom": [[12.271, 0.0, 0.0], [-6.135, 10.627, 0.0], [0.0, 0.0, 26.881]], "sites_fractional": [["Mo", 0.1592, 0.6839, 0.0677], ["Te", 0.8189, 0.3488, 0.9999], ["Te", 0.8194, 0.3496, 0.1374], ["Mo", 0.3167, 0.0086, 0.0674], ["Te", 0.984, 0.6794, 0.0023], ["Te", 0.9852, 0.682, 0.131], ["Mo", 0.1554, 0.1842, 0.0681], ["Te", 0.816, 0.8463, 0.9995], ["Te", 0.8186, 0.8477, 0.137], ["Mo", 0.3123, 0.5086, 0.0683], ["Te", 0.9849, 0.1833, 0.0035], ["Te", 0.9852, 0.183, 0.1347], ["Mo", 0.4845, 0.855, 0.0682], ["Te", 0.152, 0.5155, 0.0002], ["Te", 0.152, 0.5162, 0.136], ["Mo", 0.4824, 0.3521, 0.0674], ["Te", 0.151, 0.0142, 0.0009], ["Te", 0.1507, 0.0125, 0.1316], ["Mo", 0.6574, 0.6819, 0.0683], ["Te", 0.3172, 0.3492, 1.0], ["Te", 0.3174, 0.3473, 0.1366], ["Mo", 0.8158, 0.0096, 0.0684], ["Te", 0.4846, 0.6818, 0.0035], ["Te", 0.4838, 0.6817, 0.1317], ["Mo", 0.6609, 0.1838, 0.0687], ["Te", 0.3199, 0.8486, 0.999], ["Te", 0.319, 0.8492, 0.1369], ["Mo", 0.8123, 0.5081, 0.0682], ["Te", 0.489, 0.1821, 0.0042], ["Te", 0.4872, 0.1827, 0.1322], ["Mo", 0.9802, 0.8493, 0.067], ["Te", 0.6509, 0.5146, 0.0003], ["Te", 0.6484, 0.5116, 0.1353], ["Mo", 0.9842, 0.3545, 0.0683], ["Te", 0.6538, 0.0157, 0.0009], ["Te", 0.6541, 0.0157, 0.1361], ["O", 0.5638, 0.1589, 0.716], ["Si", 0.5621, 0.6272, 0.7106], ["Si", 0.1853, 0.6933, 0.4009], ["Ga", 0.278, 0.2441, 0.5699], ["O", 0.6777, 0.5088, 0.504], ["Ga", 0.545, 0.8248, 0.448], ["O", 0.3151, 0.1035, 0.2371], ["O", 0.8484, 0.147, 0.2873], ["O", 0.4047, 0.0333, 0.7877], ["N", 0.6538, 0.4412, 0.3094], ["O", 0.1791, 0.0027, 0.3571], ["O", 0.984, 0.4536, 0.8396], ["Si", 0.0456, 0.606, 0.5377], ["Ga", 0.0474, 0.1894, 0.5956], ["O", 0.1983, 0.6164, 0.6852], ["Ga", 0.3502, 0.0738, 0.37], ["O", 0.3105, 0.3614, 0.6189], ["Ga", 0.1669, 0.8588, 0.3219], ["O", 0.4244, 0.735, 0.4949], ["Ga", 0.177, 0.4371, 0.5633], ["Si", 0.1247, 0.3433, 0.3421], ["N", 0.7868, 0.2835, 0.5938], ["O", 0.117, 0.5596, 0.4288], ["O", 0.8089, 0.6393, 0.2256], ["O", 0.9254, 0.0224, 0.4956], ["Ga", 0.0463, 0.6179, 0.6985], ["Ga", 0.3441, 0.701, 0.7259], ["N", 0.8975, 0.876, 0.7939], ["O", 0.9945, 0.3352, 0.369], ["Ga", 0.8466, 0.7901, 0.3603], ["O", 0.852, 0.7389, 0.4994], ["Ga", 0.6436, 0.4752, 0.6371], ["N", 0.7323, 0.053, 0.5303], ["O", 0.7486, 0.6454, 0.4072], ["Ga", 0.9674, 0.4171, 0.4231], ["Ga", 0.8775, 0.3182, 0.7172], ["Ga", 0.4436, 0.1834, 0.8183], ["N", 0.3314, 0.5844, 0.5714], ["O", 0.486, 0.5069, 0.3587], ["Ga", 0.1233, 0.0015, 0.2364], ["Ga", 0.9662, 0.7031, 0.2491], ["Ga", 0.9408, 0.4122, 0.6054], ["Ga", 0.8232, 0.5097, 0.346], ["O", 0.9211, 0.9571, 0.333], ["O", 0.7114, 0.6979, 0.7063], ["N", 0.56, 0.3255, 0.7848], ["N", 0.4737, 0.6965, 0.683], ["O", 0.9584, 0.45, 0.6742], ["Si", 0.3656, 0.3774, 0.6752], ["Ga", 0.4543, 0.5927, 0.6187], ["Ga", 0.1476, 0.4411, 0.6863], ["O", 0.0976, 0.3742, 0.2859], ["O", 0.9498, 0.2873, 0.4698], ["Si", 0.9289, 0.6887, 0.6189], ["N", 0.7745, 0.624, 0.6104], ["Ga", 0.7062, 0.6044, 0.2785], ["Ga", 0.6448, 0.2763, 0.5663], ["O", 0.2843, 0.427, 0.7094], ["N", 0.7871, 0.5744, 0.8122], ["O", 0.4722, 0.5161, 0.4688], ["Ga", 0.2508, 0.1335, 0.7355], ["O", 0.5653, 0.3568, 0.5876], ["N", 0.8539, 0.4102, 0.295], ["N", 0.601, 0.1504, 0.2617], ["Ga", 0.518, 0.8616, 0.6607], ["O", 0.4185, 0.2105, 0.3281], ["O", 0.0897, 0.1945, 0.3403], ["Ga", 0.0606, 0.0461, 0.3769], ["O", 0.0847, 0.3632, 0.6253], ["O", 0.1073, 0.7064, 0.3544], ["O", 0.69, 0.847, 0.475], ["O", 0.5242, 0.7077, 0.4024], ["O", 0.9643, 0.8867, 0.4122], ["O", 0.543, 0.3607, 0.422], ["Ga", 0.6227, 0.4992, 0.7906], ["Si", 0.4176, 0.9851, 0.5806], ["O", 0.0282, 0.5995, 0.7652], ["Ga", 0.676, 0.0499, 0.2777], ["O", 0.1351, 0.9767, 0.5043], ["O", 0.2821, 0.3787, 0.8296], ["O", 0.0516, 0.4748, 0.5472], ["N", 0.2871, 0.6109, 0.7853], ["O", 0.4383, 0.8946, 0.7158], ["O", 0.0264, 0.7615, 0.8617], ["Ga", 0.3885, 0.6004, 0.3553], ["O", 0.9061, 0.9194, 0.6729], ["Ga", 0.9639, 0.0835, 0.2843], ["O", 0.1071, 0.155, 0.7159], ["O", 0.5877, 0.1746, 0.3856], ["Ga", 0.9017, 0.7421, 0.8215], ["O", 0.3555, 0.078, 0.4382], ["O", 0.6236, 0.0365, 0.7773], ["O", 0.9784, 0.7047, 0.6757], ["Ga", 0.8761, 0.4901, 0.8053], ["Ga", 0.8075, 0.9385, 0.627], ["Ga", 0.3365, 0.7435, 0.5512], ["Si", 0.6182, 0.0622, 0.3931], ["N", 0.512, 0.5089, 0.6647], ["O", 0.4035, 0.9312, 0.5241], ["O", 0.0149, 0.5836, 0.2385], ["O", 0.7827, 0.8659, 0.5651], ["O", 0.6765, 0.4073, 0.6922], ["O", 0.8633, 0.9985, 0.8942], ["O", 0.3211, 0.7161, 0.3791], ["N", 0.4533, 0.7204, 0.3026], ["O", 0.0397, 0.3522, 0.7412], ["N", 0.5219, 0.5666, 0.7692], ["O", 0.5545, 0.1038, 0.5901], ["Ga", 0.6823, 0.3185, 0.2769], ["Ga", 0.147, 0.9626, 0.5731], ["Ga", 0.1219, 0.5462, 0.8033], ["O", 0.4101, 0.8565, 0.6081], ["O", 0.5064, 0.9496, 0.4294], ["O", 0.282, 0.1692, 0.8027], ["N", 0.0466, 0.0914, 0.2277], ["O", 0.974, 0.5896, 0.5932], ["Ga", 0.9325, 0.3172, 0.3011], ["O", 0.072, 0.1673, 0.8223], ["Ga", 0.4467, 0.605, 0.5163], ["O", 0.6751, 0.2562, 0.493], ["Ga", 0.9697, 0.8948, 0.4792], ["N", 0.3543, 0.9505, 0.3236], ["O", 0.3023, 0.0034, 0.5949], ["Ga", 0.3551, 0.5045, 0.7855], ["N", 0.8261, 0.4517, 0.4125], ["O", 0.5677, 0.6362, 0.5642], ["Ga", 0.4207, 0.8401, 0.3309], ["Si", 0.7759, 0.9478, 0.5172], ["O", 0.7794, 0.3442, 0.7611], ["O", 0.1328, 0.1524, 0.437], ["Ga", 0.8195, 0.5872, 0.4613], ["Ga", 0.6632, 0.312, 0.4291], ["Si", 0.5015, 0.029, 0.7495], ["O", 0.2203, 0.1872, 0.8956], ["O", 0.2184, 0.8092, 0.4382], ["N", 0.1396, 0.2785, 0.538], ["O", 0.1783, 0.9822, 0.7067], ["O", 0.6969, 0.7359, 0.3171], ["N", 0.3695, 0.2477, 0.5152], ["Ga", 0.8183, 0.8485, 0.7333], ["Si", 0.5987, 0.7634, 0.2821], ["O", 0.4232, 0.1721, 0.8847], ["N", 0.1082, 0.854, 0.2585], ["Si", 0.2191, 0.2312, 0.8397], ["Ga", 0.0794, 0.0191, 0.6688], ["Ga", 0.2536, 0.1288, 0.472], ["Ga", 0.914, 0.0066, 0.8323], ["O", 0.8778, 0.6736, 0.3222], ["Ga", 0.7316, 0.6635, 0.5498], ["O", 0.183, 0.7249, 0.5416], ["O", 0.3726, 0.2644, 0.7003], ["Ga", 0.5096, 0.3908, 0.4907], ["O", 0.8656, 0.0984, 0.7858], ["Ga", 0.5817, 0.5972, 0.4132], ["Si", 0.7443, 0.0482, 0.748], ["N", 0.1349, 0.0984, 0.6052], ["Ga", 0.0285, 0.2022, 0.76], ["O", 0.5822, 0.6438, 0.2446], ["Ga", 0.3589, 0.9369, 0.4611], ["O", 0.8902, 0.1104, 0.6161], ["Ga", 0.7344, 0.1132, 0.5949], ["Ga", 0.5098, 0.3728, 0.3515], ["O", 0.9562, 0.5919, 0.4935], ["Si", 0.6345, 0.3063, 0.7358], ["O", 0.7489, 0.1118, 0.4207], ["Ga", 0.4323, 0.0905, 0.2776], ["O", 0.0081, 0.8194, 0.5897], ["O", 0.2498, 0.4466, 0.3679], ["O", 0.6641, 0.9015, 0.2566], ["O", 0.7088, 0.9123, 0.7277], ["O", 0.7974, 0.1532, 0.7043], ["Ga", 0.7753, 0.1789, 0.4848], ["O", 0.6004, 0.9826, 0.3424], ["Ga", 0.0414, 0.2012, 0.4801], ["O", 0.6658, 0.9576, 0.6319], ["H", 0.5358, 0.6244, 0.2135], ["H", 0.3368, 0.1909, 0.2343], ["H", 0.0966, 0.6071, 0.252], ["H", 0.9156, 0.4783, 0.268], ["H", 0.4957, 0.1982, 0.9057], ["H", 0.9068, 0.0794, 0.9107], ["H", 0.0965, 0.8462, 0.8631], ["H", 0.2945, 0.1777, 0.9021]]}, "definitions": "The barrier for holes is the channel's valence edge less the insulator's, and that for electrons is the insulator's conduction edge less the channel's. By our own rule, the glass's valence edge passes over one filled level for every 20 anions, which in oxides usually puts it 0.2 to 0.7 eV under the highest, and with nitrogen can put it further. Its conduction edge passes over up to as many empty levels that are spread over fewer than ten atoms.", "run_times": ["r²SCAN and HSE06 on the channel in our DFT code, 2 runs (3 to 12 atoms): 17 to 235 s each on 16 vCPUs (AMD EPYC, Intel Xeon).", "melt, quench and vibrations of the glass with PET-MAD, 6 runs (125 atoms): 1,916 to 2,799 s each on 4 vCPUs (AMD EPYC).", "r²SCAN relaxation of the glass in our DFT code, 6 runs (125 atoms): 270 to 774 s each on 16 vCPUs (AMD EPYC, Intel Xeon).", "levels of the glass in our DFT code, once with HSE06 and twice with dielectric-dependent PBE0, 6 runs (125 atoms): 382 to 780 s each on 16 vCPUs (AMD EPYC).", "melt and quench of the film with PET-MAD, 16 runs (183 atoms): 1,636 to 3,829 s each on 4 vCPUs (AMD EPYC, Intel Xeon).", "relaxation of the sheet on the film with PET-MAD and D3, 16 runs (219 atoms): 461 to 968 s each on 4 vCPUs (AMD EPYC, Intel Xeon).", "r²SCAN+rVV10 relaxation of the stack in our DFT code, 16 runs (219 atoms): 124 to 299 s each on 16 vCPUs (AMD EPYC, Intel Xeon)."]}